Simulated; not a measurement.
{"series": "Crystals of Ga2 with 4 ligands bound by 1 C, 2 ligands bound by 1 C and 1 N to 2 metal atoms", "what_changes": "the ligands, or the crystal's form", "about": "These values are gathered from the members' own records, and the series may have further members that aren't given here. A pair of members is compared in the methods that have both. The methods disagree on it if two put it in opposite orders, each by more than any stated margin, and it's otherwise too close to tell if one is within that margin. Signs are counted likewise. A percentage is null where the mean size is within the margin. Agreement between methods doesn't show that they're right.", "quantities": [{"quantity": "the static energy of sublimation, in kJ/mol", "methods_and_checks": ["Plane-wave PAW DFT in VASP 6.6.1, at 520 eV, without spin–orbit coupling. rev-vdW-DF2 relaxed the crystal, with its cell and in its starting symmetry unless a mode at Γ proved clearly unstable, and the free molecule. r²SCAN-D4, r²SCAN+rVV10 and, in all but the dearest crystals, PBE0-D4 are single points on those structures. The compound is taken to stay this crystal and to evaporate whole: melting, other crystal forms, the loss of a ligand and decomposition weren't calculated, so a value doesn't show that it can be sublimed. In a check against measurements, rev-vdW-DF2 met our marks for enthalpies and temperatures, but missed our mark for changes between like compounds. They're mostly halides, carbonyls, cyclopentadienyls and β-diketonates, with no amide or alkoxide. Some vibrations, single points and gases' shapes were redone after its first scores. On 69 measured crystals the enthalpy's mean error was 13% in rev-vdW-DF2, 13% in r²SCAN-D4, 19% in r²SCAN+rVV10 and 11% in PBE0-D4, with biases of +8%, +3%, +17% and +3%. Part of that is the measurements', as two of one compound differ by 13% on average, in the 39 that have several. In rev-vdW-DF2 the change between 92 like pairs was off by 14 kJ/mol (81% of its mean size), with the right sign in 40 of the 53 changes of 10 kJ/mol or more. On 29, the kelvins at which a measured pressure is reached were off by 8%, 12%, 8% and 12%, in that order of methods, and the pressures by a mean 1.0, 1.6, 1.0 and 1.7 powers of ten. For the 16 metal-organics, hypothetical packings included, log10 of the calculated pressure over the measured one averaged +1.2, +1.9, +0.1 and +2.4, and 9 M(acac)3's entropies of sublimation were 12 to 20% too high, which r²SCAN+rVV10's high enthalpies offset. Hypothetical packings were off by 24% in 25 enthalpies and 15% in 6 temperatures, in rev-vdW-DF2. The worst temperature, ZrBr4's, was off by -44%."], "members": [{"member": "Ga2(C5H4N)2(Me)4 (C5H4N is [c-]1ccccn1; Me is [CH3-]) in C2/c, COD 7101690", "rev-vdW-DF2": 119.6, "r²SCAN-D4": 117.8, "r²SCAN+rVV10": 122.7, "PBE0-D4": 124.6}, {"member": "Ga2(tBu)4(C2H4N)2 (tBu is C[C-](C)C; C2H4N is [CH-]=NC) in P2_1/c, COD 7112799", "rev-vdW-DF2": 132.9, "r²SCAN-D4": 121.8, "r²SCAN+rVV10": 138.9, "PBE0-D4": 113.2}, {"member": "Ga2(C6H14N3)2(Et)4 (Et is C[CH2-]) in P-1, COD 7002373", "rev-vdW-DF2": 160.0, "r²SCAN-D4": 147.3, "r²SCAN+rVV10": 168.5, "PBE0-D4": 138.3}], "agreement": {"margin": 2.0, "all methods": {"on_each_member's_sign": {"agree": 3, "disagree": 0}, "on_each_pair's_order": {"agree": 2, "disagree": 1}}, "r²SCAN-D4 against rev-vdW-DF2": {"on_each_member's_sign": {"agree": 3, "disagree": 0}, "on_each_pair's_order": {"agree": 3, "disagree": 0}, "mean_difference": -8.53, "mean_absolute_difference_as_percent_of_the_mean_size": 6.2, "mean_absolute_difference_in_changes_between_members_as_percent_of_their_mean_size": 27.0}, "r²SCAN+rVV10 against rev-vdW-DF2": {"on_each_member's_sign": {"agree": 3, "disagree": 0}, "on_each_pair's_order": {"agree": 3, "disagree": 0}, "mean_difference": 5.87, "mean_absolute_difference_as_percent_of_the_mean_size": 4.3, "mean_absolute_difference_in_changes_between_members_as_percent_of_their_mean_size": 13.4}, "PBE0-D4 against rev-vdW-DF2": {"on_each_member's_sign": {"agree": 3, "disagree": 0}, "on_each_pair's_order": {"agree": 2, "disagree": 1}, "mean_difference": -12.1, "mean_absolute_difference_as_percent_of_the_mean_size": 11.2, "mean_absolute_difference_in_changes_between_members_as_percent_of_their_mean_size": 66.1}}}]}